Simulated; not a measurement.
{"formula": "C12H8AgF6N6P", "space_group": "P-1", "property": "electronic permittivity and Born charges", "method": {"name": "HSE06 perturbation theory, with the ions held, on the structure from r²SCAN+rVV10", "program": "dft", "known_error": "In our tests of HSE06 on 19 crystals without moments, the electronic permittivity was typically 2% from the measured one, and at worst 35% too low, but no tested crystal was molecular or hydrogen-bonded."}, "notes": ["The indices and the reflectance, at normal incidence, hold well below the gap and above the vibrations, and the polarisability is by Clausius and Mossotti's relation. A single permittivity is a mean over directions, and the single index and the reflectance follow from the mean electronic permittivity. The principal indices are listed lowest first, and the birefringence is their spread.", "Tensors have x along a and y in the plane of a and b, and a Born tensor is that of the atom at its site's listed position, with a row for each direction of the field. An element's sites are numbered in the structure's order.", "The structure's stability wasn't tested in HSE06.", "The remaining notes are on the crystal's structure and ground state.", "r²SCAN+rVV10 puts Cu's and Ag's filled d levels too high, so such a compound's gap is typically 0.6 to 1.1 eV too narrow, and can close."], "caution": "Some of these results are doubtful; see the notes after them.", "structure": {"cell": {"a": 7.39, "b": 7.347, "c": 7.712, "alpha": 64.16, "beta": 75.63, "gamma": 85.45}, "sites": [["Ag", "1a", 0, 0, 0], ["C", "2i", 0.1434, 0.6202, 0.9255], ["C", "2i", 0.3077, 0.7584, 0.8454], ["C", "2i", 0.3695, 0.1552, 0.313], ["C", "2i", 0.396, 0.9768, 0.291], ["C", "2i", 0.4271, 0.0614, 0.7988], ["C", "2i", 0.4801, 0.7094, 0.7564], ["P", "1g", 0, 0.5, 0.5], ["N", "2i", 0.0263, 0.3007, 0.0509], ["N", "2i", 0.1734, 0.4246, 0.9731], ["N", "2i", 0.282, 0.9321, 0.8656], ["H", "2i", 0.2338, 0.1891, 0.3831], ["H", "2i", 0.2823, 0.8682, 0.3414], ["H", "2i", 0.3994, 0.1984, 0.8201], ["H", "2i", 0.5048, 0.4313, 0.2582], ["F", "2i", 0.0448, 0.6635, 0.5733], ["F", "2i", 0.1433, 0.3469, 0.6173], ["F", "2i", 0.1695, 0.5977, 0.304]], "relaxed_in": "r²SCAN+rVV10", "starting_structure": "a measured one from the Crystallography Open Database"}, "values": {"electronic_permittivity": 3.04, "refractive_index": 1.74, "principal_refractive_indices": [1.431, 1.771, 1.986], "birefringence": 0.555, "reflectance_below_the_gap": 0.074, "electronic_polarisability_Å3_per_formula_unit": 35.3, "electronic_permittivity_tensor": [[3.16, 0.36, -0.51], [0.36, 3.68, -0.12], [-0.51, -0.12, 2.28]], "born_charges_e": [{"site": "Ag", "mean": 0.95, "tensor": [[1.09, -0.19, -0.06], [0.19, 0.94, 0.38], [-0.26, -0.04, 0.83]]}, {"site": "C1", "mean": 0.66, "tensor": [[1.06, 0.92, -0.18], [1.54, 0.15, 0.71], [-0.34, -0.23, 0.75]]}, {"site": "C2", "mean": 0.12, "tensor": [[0.22, -0.35, -0.05], [0.11, 0.06, -0.08], [-0.06, 0.17, 0.08]]}, {"site": "C3", "mean": 0.16, "tensor": [[0.27, 0.14, -0.15], [0.01, 0.19, 0], [-0.13, -0.03, 0.03]]}, {"site": "C4", "mean": -0.18, "tensor": [[0.02, -0.23, -0.11], [0.26, -0.49, -0.24], [-0.01, 0.09, -0.07]]}, {"site": "C5", "mean": 0.07, "tensor": [[-0.23, 0.1, 0.19], [-0.52, 0.44, 0.3], [0.11, 0, -0.02]]}, {"site": "C6", "mean": -0.23, "tensor": [[-0.44, -0.1, 0.27], [-0.1, -0.07, 0.08], [0.15, 0.04, -0.18]]}, {"site": "P", "mean": 4.21, "tensor": [[3.94, -0.05, -0.14], [-0.18, 4.25, -0.04], [-0.05, 0.08, 4.44]]}, {"site": "N1", "mean": -0.17, "tensor": [[-0.44, 0.2, -0.17], [-1.36, 0.16, -0.81], [0.22, -0.08, -0.23]]}, {"site": "N2", "mean": -0.31, "tensor": [[-0.44, -0.85, 0.13], [0.02, -0.15, -0.23], [0.02, 0.23, -0.33]]}, {"site": "N3", "mean": -0.43, "tensor": [[-0.52, 0.34, 0], [-0.07, -0.49, 0.05], [0.11, -0.18, -0.28]]}, {"site": "H1", "mean": 0.16, "tensor": [[0.15, -0.07, 0.03], [-0.06, 0.16, 0.01], [0.02, 0.03, 0.16]]}, {"site": "H2", "mean": 0.19, "tensor": [[0.18, 0.07, -0.03], [0.07, 0.17, -0.03], [-0.02, -0.04, 0.21]]}, {"site": "H3", "mean": 0.1, "tensor": [[0.14, -0.08, 0.05], [-0.02, 0.05, 0.05], [0.03, 0.02, 0.12]]}, {"site": "H4", "mean": 0.14, "tensor": [[0.19, -0.01, 0], [0, 0.07, -0.06], [-0.01, -0.02, 0.17]]}, {"site": "F1", "mean": -0.96, "tensor": [[-0.82, -0.19, 0.02], [-0.21, -1.2, -0.15], [-0.03, -0.23, -0.85]]}, {"site": "F2", "mean": -0.94, "tensor": [[-0.95, 0.29, -0.19], [0.33, -0.89, 0.2], [-0.25, 0.16, -0.97]]}, {"site": "F3", "mean": -0.97, "tensor": [[-0.91, -0.07, 0.3], [-0.01, -0.75, 0.02], [0.35, 0.05, -1.23]]}]}, "ground_state": {"method": "r²SCAN+rVV10", "program": "dft", "energy_above_hull_meV_per_atom": 276, "magnetic_order": "none"}, "notes_on_the_results": {"notes": ["Where the gap without exact exchange is narrow or closed, as it is here, HSE06's electronic permittivity can be far off."]}, "run_times": {"this_property": ["HSE06 single point (34 atoms, 3×3×3 k-mesh): 31 s on 16 vCPUs (Intel Xeon).", "HSE06 DFPT permittivity and Born charges with their ground state (34 atoms, 3×3×3 k-mesh, further k-points of its own for the field's response): 5.6 min on 32 vCPUs (AMD EPYC).", "Together these used 3.1 vCPU-hours."]}}